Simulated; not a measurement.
{"formula": "Au3SnBi2", "space_group": "Cmcm", "property": "plasma frequency and Fermi velocity", "method": {"name": "r²SCAN+rVV10", "program": "The DFT code and BoltzTraP2 26.3.1", "known_error": "In our tests on 28 metals, its plasma frequencies missed the measured ones by 13% in the median and were mostly too high, most of all in the magnets Fe and FeSn, at 1.7 and 2.6 times the measured."}, "notes": ["BoltzTraP2 interpolated the bands from 16989 irreducible k-points. The sums over the Fermi surface are at 300 K, without spin–orbit coupling. The plasma frequency is Drude's, unscreened. All electrons are taken to have one mean free path λ, which isn't calculated. Correlations that make electrons heavier are left out."], "structure": {"cell": {"a": 13.603, "b": 7.736, "c": 5.554}, "sites": [["Au", "4a", 0, 0, 0], ["Au", "8e", 0.3481, 0, 0], ["Sn", "4c", 0, 0.3241, 0.25], ["Bi", "8g", 0.1718, 0.8377, 0.25]], "relaxed_in": "r²SCAN+rVV10", "starting_structure": "a calculated one from the Alexandria database"}, "values": {"plasma_frequency_eV": 5.83, "rms_fermi_velocity_1e5_m_per_s": 8.96, "resistivity_times_mean_free_path_1e-16_ohm_m2": 13.8, "lowest_plasma_frequency_eV": 5.65, "highest_plasma_frequency_eV": 5.97, "resistivity_times_mean_free_path_along_best_axis_1e-16_ohm_m2": 13.2, "resistivity_times_mean_free_path_along_worst_axis_1e-16_ohm_m2": 14.9}, "ground_state": {"method": "r²SCAN+rVV10", "program": "dft", "energy_above_hull_meV_per_atom": 0, "magnetic_order": "none"}, "notes_on_the_results": {"notes": ["The plasma frequency is 5.97 eV along b, 5.86 along c and 5.65 along a, with a root mean square of 5.83. On their own k-mesh, these sums have 0.39 states per eV and atom at the Fermi level.", "The resistivity times λ is 13.2 × 10⁻¹⁶ Ω m² along c, 13.5 along b and 14.9 along a, with a harmonic mean of 13.8."]}, "run_times": {"this_property": ["r²SCAN+rVV10 single point with band energies, 35 runs (12 atoms, 175 k-points): from 12 s (bands at 52 k-points) to 79 s (bands at 1,062 k-points) on 16 vCPUs (AMD EPYC), summing to 29 min.", "BoltzTraP2, band interpolation and Boltzmann transport, 5 runs (12 atoms): from 8 s (7 bands, 52 irreducible k-points) to 34 s (8 bands, 2,207 irreducible k-points) on 4 vCPUs (AMD EPYC), summing to 77 s.", "BoltzTraP2, band interpolation and Boltzmann transport, 2 runs (12 atoms, 8 bands): 1.7 min (6,138 irreducible k-points) and 23 min (16,989 irreducible k-points) on 32 vCPUs.", "Together these used 21 vCPU-hours."]}}